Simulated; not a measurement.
{"formula": "C2H14Mn2N2O10P2", "space_group": "P1", "property": "electronic permittivity and Born charges", "method": {"name": "HSE06 perturbation theory, with the ions held, on the structure from r²SCAN+U+rVV10 (U = 1.7 eV on Mn), in its magnetic order", "program": "dft", "known_error": "In our tests of HSE06 on 15 magnetic insulators, beside four in which it gave no value or didn't finish, the electronic permittivity was typically 6% from the measured one, and no crystal's mean error was much over 10%, except in two compounds of Eu, whose values were 20 and 51% too high, but no tested crystal was molecular or hydrogen-bonded or was made of layers or chains."}, "notes": ["The indices and the reflectance, at normal incidence, hold well below the gap and above the vibrations, and the polarisability is by Clausius and Mossotti's relation. A single permittivity is a mean over directions, and the single index and the reflectance follow from the mean electronic permittivity. The principal indices are listed lowest first, and the birefringence is their spread.", "Tensors have x along a and y in the plane of a and b, and a Born tensor is that of the atom at its site's listed position, with a row for each direction of the field. An element's sites are numbered in the structure's order.", "The structure's stability wasn't tested in HSE06.", "The remaining notes are on the crystal's structure and ground state.", "In our tests on oxides of divalent Mn or Ni, the gap in r²SCAN with a U was mostly too narrow, by up to 1.8 eV.", "r²SCAN+U+rVV10 can choose the wrong magnetic order, or give one to a crystal that really has none."], "values": {"electronic_permittivity": 2.59, "refractive_index": 1.61, "principal_refractive_indices": [1.594, 1.6, 1.633], "birefringence": 0.04, "reflectance_below_the_gap": 0.055, "electronic_polarisability_Å3_per_formula_unit": 22.4, "electronic_permittivity_tensor": [[2.62, -0.05, 0], [-0.05, 2.61, 0.01], [0, 0.01, 2.54]], "born_charges_e": [{"site": "N1", "mean": -0.86, "tensor": [[-0.89, 0.05, -0.05], [0.08, -0.78, 0.07], [-0.05, 0.08, -0.91]]}, {"site": "N2", "mean": -0.85, "tensor": [[-0.87, 0.13, 0.09], [0.15, -0.77, 0.03], [0.09, 0.08, -0.91]]}, {"site": "H1", "mean": 0.64, "tensor": [[0.8, -0.4, 0.12], [-0.45, 0.76, -0.13], [0.07, -0.08, 0.38]]}, {"site": "H2", "mean": 0.59, "tensor": [[0.95, 0.27, 0.33], [0.31, 0.3, 0.15], [0.47, 0.17, 0.51]]}, {"site": "H3", "mean": 0.5, "tensor": [[0.7, 0.19, 0.24], [0.22, 0.27, 0.14], [0.31, 0.14, 0.53]]}, {"site": "H4", "mean": 0.56, "tensor": [[0.43, -0.11, -0.02], [-0.04, 0.9, -0.06], [-0.01, -0.04, 0.36]]}, {"site": "H5", "mean": 0.66, "tensor": [[0.23, -0.05, 0.07], [-0.03, 0.72, -0.68], [0.04, -0.71, 1.04]]}, {"site": "H6", "mean": 0.05, "tensor": [[0.06, 0.05, -0.06], [0.04, 0.09, -0.04], [-0.02, 0.03, 0.01]]}, {"site": "H7", "mean": 0.04, "tensor": [[0.02, -0.03, 0.1], [-0.04, -0.05, 0.06], [0.07, 0.02, 0.15]]}, {"site": "H8", "mean": 0.64, "tensor": [[0.8, -0.41, -0.16], [-0.43, 0.73, 0.12], [-0.08, 0.06, 0.39]]}, {"site": "H9", "mean": 0.64, "tensor": [[1.09, -0.28, -0.43], [-0.36, 0.29, 0.17], [-0.54, 0.18, 0.54]]}, {"site": "H10", "mean": 0.54, "tensor": [[0.88, -0.19, -0.32], [-0.28, 0.25, 0.13], [-0.4, 0.12, 0.5]]}, {"site": "H11", "mean": 0.55, "tensor": [[0.42, -0.11, 0], [-0.03, 0.84, 0.04], [-0.01, 0.03, 0.4]]}, {"site": "H12", "mean": 0.07, "tensor": [[0.04, -0.02, 0.04], [-0.03, -0.03, 0.04], [0.02, 0.01, 0.2]]}, {"site": "H13", "mean": 0.67, "tensor": [[0.24, -0.05, 0.09], [-0.05, 0.73, -0.69], [0.08, -0.71, 1.05]]}, {"site": "H14", "mean": 0.05, "tensor": [[0.05, 0.05, -0.08], [0.04, 0.09, -0.05], [-0.05, 0.02, 0.01]]}, {"site": "Mn1", "mean": 2.3, "tensor": [[2.41, 0.05, 0.07], [0.06, 2.39, 0.06], [-0.07, 0.05, 2.1]]}, {"site": "Mn2", "mean": 2.31, "tensor": [[2.43, 0.05, -0.07], [0.08, 2.4, -0.02], [0.07, -0.04, 2.1]]}, {"site": "C1", "mean": 0.31, "tensor": [[0.15, -0.13, -0.03], [-0.07, 0.61, 0.15], [0.03, 0.16, 0.17]]}, {"site": "C2", "mean": 0.32, "tensor": [[0.15, -0.11, -0.06], [-0.05, 0.62, 0.15], [0.02, 0.16, 0.2]]}, {"site": "P1", "mean": 3.45, "tensor": [[3.41, -0.03, -0.13], [-0.13, 3.24, 0.09], [0.02, 0.09, 3.71]]}, {"site": "P2", "mean": 3.43, "tensor": [[3.36, -0.02, 0.16], [-0.07, 3.22, 0.06], [0.03, 0.15, 3.71]]}, {"site": "O1", "mean": -1.71, "tensor": [[-2.39, 0.11, 0.48], [0.16, -1.3, -0.03], [0.41, -0.04, -1.44]]}, {"site": "O2", "mean": -1.81, "tensor": [[-1.67, 0.26, 0.16], [0.27, -2.38, -0.44], [0.14, -0.41, -1.38]]}, {"site": "O3", "mean": -1.76, "tensor": [[-1.64, -0.15, 0.35], [-0.13, -2.14, 0.47], [0.31, 0.44, -1.51]]}, {"site": "O4", "mean": -1.13, "tensor": [[-1.07, 0.27, -0.1], [0.23, -1.25, -0.01], [-0.15, -0.01, -1.07]]}, {"site": "O5", "mean": -1.9, "tensor": [[-1.64, 0.01, -0.19], [0, -1.33, 0.11], [-0.32, 0.04, -2.73]]}, {"site": "O6", "mean": -1.71, "tensor": [[-2.42, 0.12, -0.48], [0.17, -1.29, -0.07], [-0.43, -0.05, -1.42]]}, {"site": "O7", "mean": -1.82, "tensor": [[-1.69, 0.25, -0.17], [0.23, -2.32, 0.45], [-0.15, 0.4, -1.44]]}, {"site": "O8", "mean": -1.75, "tensor": [[-1.62, -0.15, -0.36], [-0.14, -2.19, -0.48], [-0.31, -0.46, -1.44]]}, {"site": "O9", "mean": -1.14, "tensor": [[-1.09, 0.28, 0.19], [0.2, -1.25, 0.09], [0.16, 0.05, -1.09]]}, {"site": "O10", "mean": -1.9, "tensor": [[-1.61, 0.11, 0.22], [0.09, -1.33, 0.14], [0.24, 0.06, -2.74]]}]}, "structure": {"cell": {"a": 4.886, "b": 5.759, "c": 9.879, "alpha": 77.82, "beta": 87.87, "gamma": 85.13}, "sites": [["N", "1a", 0, 0, 0], ["N", "1a", 0.4366, 0.487, 0.9043], ["H", "1a", 0.06, 0.4513, 0.281], ["H", "1a", 0.1515, 0.0295, 0.0651], ["H", "1a", 0.2885, 0.4648, 0.8372], ["H", "1a", 0.4391, 0.0925, 0.6361], ["H", "1a", 0.4407, 0.3413, 0.9892], ["H", "1a", 0.453, 0.6863, 0.0588], ["H", "1a", 0.4763, 0.8533, 0.8857], ["H", "1a", 0.5528, 0.8353, 0.6187], ["H", "1a", 0.6279, 0.4757, 0.8531], ["H", "1a", 0.8102, 1.0078, 0.0505], ["H", "1a", 0.9563, 0.7199, 0.2761], ["H", "1a", 0.9631, 0.6326, 0.0238], ["H", "1a", 0.9907, 0.1434, 0.9136], ["H", "1a", 0.9896, 0.7927, 0.8489], ["Mn", "1a", 0.0677, 0.9798, 0.4753], ["Mn", "1a", 0.5675, 0.4937, 0.4297], ["C", "1a", 0.0657, 0.7725, 0.9536], ["C", "1a", 0.3742, 0.7113, 0.9543], ["P", "1a", 0.5118, 0.0617, 0.2702], ["P", "1a", 0.9946, 0.4323, 0.634], ["O", "1a", 0.3051, 0.4273, 0.6077], ["O", "1a", 0.3602, 0.2651, 0.3323], ["O", "1a", 0.3764, 0.8314, 0.3441], ["O", "1a", 0.3859, 0.9317, 0.6387], ["O", "1a", 0.4677, 0.1018, 0.1133], ["O", "1a", 0.8192, 0.0399, 0.2979], ["O", "1a", 0.8501, 0.6786, 0.566], ["O", "1a", 0.866, 0.2495, 0.5646], ["O", "1a", 0.8974, 0.5665, 0.2661], ["O", "1a", 0.9373, 0.3821, 0.7911]], "relaxed_in": "r²SCAN+U+rVV10 (U = 1.7 eV on Mn)", "starting_structure": "a measured one from the Crystallography Open Database"}, "ground_state": {"method": "r²SCAN+U+rVV10", "program": "dft", "energy_above_hull_meV_per_atom": 42, "magnetic_order": "ferrimagnetic"}, "notes_on_the_results": {"notes": ["Light that passes straight through the layers has indices of 1.599 and 1.633, which differ by 0.034.", "The remaining notes are on the crystal's structure and ground state.", "Its opposed Mn moments are equal, as in an antiferromagnet, and it counts as ferrimagnetic only because no symmetry relates their sites."]}, "run_times": {"this_property": ["HSE06 single point (32 atoms, 12 k-points, spin-polarised): 71 s on 16 vCPUs (Intel Xeon).", "HSE06 DFPT permittivity and Born charges with their ground state (32 atoms, 12 k-points, further k-points of its own for the field's response, spin-polarised): 9.2 min on 16 vCPUs (Intel Xeon).", "Together these used 2.8 vCPU-hours."]}}